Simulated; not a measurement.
{"formula": "CsKC4N6", "space_group": "C2/c", "property": "band gap", "method": {"name": "HSE06, without phonons or spin–orbit coupling, but for the values that name the coupling", "program": "dft", "known_error": "In our tests on crystals other than halides to which it gave 4 to 6 eV, HSE06 missed 14 measured band gaps by 0.4 eV on average, nearly always too narrow, and 28 edges of absorption by as much, either way."}, "notes": ["Coordinates of k are in the reciprocal axes of the conventional cell."], "structure": {"cell": {"a": 13.958, "b": 9.933, "c": 14.553, "beta": 117.99}, "sites": [["Cs", "8f", 0.1869, 0.0685, 0.4159], ["K", "8f", 0.0459, 0.2496, 0.6319], ["C", "8f", 0.0169, 0.4015, 0.1092], ["C", "8f", 0.1114, 0.0959, 0.1231], ["C", "8f", 0.1735, 0.3905, 0.2617], ["C", "8f", 0.2458, 0.3024, 0.8855], ["N", "8f", 0.0637, 0.0372, 0.1587], ["N", "8f", 0.0636, 0.3615, 0.4598], ["N", "8f", 0.1043, 0.4571, 0.181], ["N", "8f", 0.1534, 0.1611, 0.0736], ["N", "8f", 0.1569, 0.2642, 0.8577], ["N", "8f", 0.2419, 0.3401, 0.3366]], "relaxed_in": "r²SCAN", "starting_structure": "a calculated one from the Materials Cloud three-dimensional crystals database, as copied in the data set Massive Atomic Diversity"}, "values": {"band_gap_eV": 5.62, "gap_type": "direct", "valence_top_at": "Γ", "conduction_bottom_at": "Γ", "least_direct_gap_eV": 5.62, "band_gap_with_spin_orbit_eV": 5.62}, "ground_state": {"method": "r²SCAN", "program": "dft", "energy_above_hull_meV_per_atom": 124, "band_gap_eV": 4.81, "magnetic_order": "none"}, "notes_on_the_results": {"notes": ["The valence bands are as high at a point near k = (0.55, 0, −0.13), to within 0.01 eV.", "Spin–orbit coupling doesn't change the gap in r²SCAN on this structure, and so is taken not to change HSE06's."]}, "run_times": {"this_property": ["HSE06 single point with band energies (48 atoms, 9 k-points, bands at 6 k-points): 35 s on 32 vCPUs (AMD EPYC).", "r²SCAN+SOC single point with band energies (48 atoms, 15 k-points, with a search for the band edges over many further k-points): 43 s on 16 vCPUs (AMD EPYC).", "Together these used 30 vCPU-minutes.", "Of these, the runs added for a study of the band edges with spin–orbit coupling (methods run: r²SCAN+SOC) used 11 vCPU-minutes.", "A calculation may also rest on runs that weren't added for it."]}}